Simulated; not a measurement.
{"formula": "Ga2GeO5", "space_group": "Cmcm", "property": "point defect", "of": {"defect": "interstitial O"}, "method": {"name": "r²SCAN supercell at one k-point, searched from several starting structures in PBEsol, relaxed in VASP, given its energies by single points in our DFT code, corrected for its size, and set against HSE06's band edges", "program": "VASP 6.6.1 for the supercells' structures, with our DFT code for their energies, our DFT code for the band edges and the permittivity, and pydefect 0.10.1 for the correction", "known_error": "This sort of defect wasn't checked systematically, but donors' levels deeper than 0.1 eV were 0.4 eV from measured ones on average, and anion vacancies' 0.6 eV; formation energies were 0.5 eV off for Schottky and Frenkel pairs, nearly all in halides, and a like calculation of neutral oxygen vacancies was 0.8 eV off. All those tests but the oxygen vacancies' had VASP's energies for the supercells, and not our DFT code's. The cells weren't relaxed again in our DFT code, which would usually change the energies only slightly. A capture's relaxation and emission peak are more sensitive to that."}, "notes": ["Charges from +4 to −2 were calculated, in a supercell of 80 atoms whose images lie 9.6 Å apart. There, at one mean-value k-point, away from Γ, VASP relaxed 27 defect structures with PBEsol, and then, with r²SCAN, the best at each charge that the defect held. A relaxation stops, often at its first step in the second functional, once it is predicted to gain under 4 meV more in the first or 8 meV in the second, and that gain is counted. One that runs out of steps may have up to 50 meV left. The size correction (after Kumagai and Oba) uses a static permittivity of 10 to 36 by axis.", "The remaining notes are on the crystal's structure and ground state.", "The gap in r²SCAN is typically 20 to 30% too narrow, by our tests."], "caution": "Some of these results are doubtful; see the notes after them.", "values": {"host_band_gap_eV": 4.55, "stable_charges": [3, 2, 1, 0, -2], "transition_levels": [{"charges": "+3/+2", "above_valence_band_eV": 0.91, "below_conduction_band_eV": 3.63}, {"charges": "+2/+1", "above_valence_band_eV": 1.28, "below_conduction_band_eV": 3.26}, {"charges": "+1/0", "above_valence_band_eV": 1.95, "below_conduction_band_eV": 2.59}, {"charges": "0/-2", "above_valence_band_eV": 2.36, "below_conduction_band_eV": 2.18}], "formation_energy_with_fermi_level_at_valence_band_top_eV": {"+3": -0.41, "+2": 0.5, "+1": 1.78, "0": 3.74, "-1": 6.49, "-2": 8.46}, "formation_energy_with_fermi_level_in_mid_gap_eV": 3.74, "growth_for_these_energies": {"favours_the_defect": "most", "chemical_potentials_from_elements_at_0_K_eV": {"O": -1.1}, "in_equilibrium_with": ["the phases into which the crystal would decompose, in its place", "O₂ gas at 1000 K and 1 bar"]}, "opposite_growth": {"chemical_potentials_from_elements_at_0_K_eV": {"O": -2.73}, "in_equilibrium_with": ["the phases into which the crystal would decompose, in its place", "elemental Ge", "solid GeO₂ from the Materials Project"], "adds_to_formation_energy_eV": 1.63}, "unpaired_electrons": {"+3": 1, "+2": null, "+1": 1, "0": 0, "-2": 0}, "capture_of_a_carrier": {"charge_before": -1, "captures": "electron", "zero_phonon_line_eV": 2.57, "relaxation_energy_eV": null, "mean_phonon_energy_meV": null, "huang_rhys_factor": null, "classical_barrier_to_nonradiative_capture_eV": null, "emission_peak_if_radiative_eV": null, "emission_width_at_300_K_eV": null}}, "structure": {"cell": {"a": 3.65, "b": 9.767, "c": 9.594}, "sites": [["Ga", "8f", 0, 0.133, 0.0678], ["Ge", "4c", 0, 0.8149, 0.25], ["O", "4c", 0, 0.2566, 0.25], ["O", "8f", 0, 0.0549, 0.6157], ["O", "8f", 0, 0.3112, 0.589]], "relaxed_in": "r²SCAN", "starting_structure": "a calculated one from the Alexandria database"}, "ground_state": {"method": "r²SCAN", "program": "our DFT code", "energy_above_hull_meV_per_atom": 56, "magnetic_order": "none"}, "notes_on_the_results": {"notes": ["Aligned by the mean electrostatic potential, HSE06's valence-band top lies 0.78 eV below r²SCAN's, and its conduction-band bottom 0.33 eV above r²SCAN's, whose gap is 3.44 eV with the supercell's settings. Unless it is said below, a deep level stays put while those edges move, so its depth changes by that edge's shift.", "The formation energies and levels are from single points in our DFT code with r²SCAN, at the same k-point, on the structures that VASP relaxed: the perfect cell's and the defect's at charges of +4, +3, +2, +1, 0, −1 and −2. The elements' energies are our DFT code's too, as the chemical potentials are. The structures, the spins, the orbitals that decide which states count and the relaxation that follows a capture are VASP's. So are r²SCAN's own gap and band edges above, and the energy by which the perfect crystal traps a carrier, which therefore compares only roughly with the energies here.", "The level (0/−2) takes more than one electron at once (negative U), and there the charge −1 lies 0.38 eV higher.", "At a charge of −2, it has 2 Ge at 1.81 Å, and one O atom has moved 1.1 Å away from it. At a charge of 0, it has 1 O at 1.58 Å, and one O atom has moved 0.8 Å away from it. At a charge of +1, with one unpaired electron and 67% of the atoms' spin on one O, it has 1 O at 1.38 Å. At a charge of +2, it has 2 O at 1.44 to 1.51 Å. At a charge of +3, with one unpaired electron and 60% of the atoms' spin on two O, it has 2 O at 1.36 to 1.42 Å, and one O atom has moved 0.8 Å towards it.", "These energies put the crystal 56 meV per atom above its competing phases of other formulas, so it is taken as level with them, which narrows the chemical potentials' range or fixes them. From its element at 0 K, whatever else that would form, it costs 1.10 eV less.", "At a charge of −1 the defect can capture an electron from the conduction-band bottom, which frees 2.57 eV. The energy that the atoms then give to phonons is uncertain, since before they move the captured carrier may lie partly in a band, so it isn't given, and nor is what follows from it. Any error in HSE06's gap passes into these energies. This capture is at the level (−1/−2), 1.98 eV above the valence-band top and 2.57 eV below the conduction-band bottom. That isn't among the levels above, since the state at a charge of −1 misses being stable by 0.38 eV where it comes nearest. In that state, with one unpaired electron and 90% of the atoms' spin on two O, it has 1 Ge at 1.93 Å, 2 Ga at 1.98 to 2.19 Å and 1 O at 2.04 Å, and one O atom has moved 1.0 Å away from it.", "The spin isn't settled, since with two unpaired electrons the charge of +2 lies only about 0.07 eV higher than with none.", "With the Fermi level at the valence-band top, the formation energy is 1.15 eV at a charge of +4. By these runs that charge is never stable, and in a larger cell the defect may not keep it.", "O₂ is taken as no richer than at 1000 K and 1 bar, and all else is at 0 K. With the Fermi level less than 0.14 eV above the valence-band top, or less than 0.31 eV below the conduction-band bottom, its energy is below zero, so it would form until it had pushed the Fermi level back. No growth is in equilibrium with so unstable a crystal. Its own atoms' chemical potentials are on average 0.06 eV higher than those that are used, and one element's may be many times that, which would shift the formation energies, but not the levels.", "By this method, the last hole at a charge of +3 is bound hardly more deeply, if at all, than one that traps itself in the perfect crystal, which gains 0.74 eV with its self-interaction avoided. So it may belong or pass to the host, and that charge may not be stable. Each charge's spin was chosen at a k-point that splits degenerate levels, and in PBEsol unless another came close there, so a higher one may be the true one. Only its likeliest places were calculated, so a lower one may have been missed. Only the nearest neighbours are listed, so longer bonds may be left out. HSE06 often makes so wide a gap too narrow, by a few tenths of an eV or, in the widest, by over 2 eV, so levels may lie further from one edge or both than is given, and one just inside the true gap may be missed. The edges' error also passes into the formation energies of charged states, and of those with a shallow or localised carrier."]}, "run_times": {"this_property": ["Our DFT code, r²SCAN single point (16 atoms, 81 k-points): 7 s on 4 vCPUs (AMD EPYC).", "Our DFT code, HSE06 single point with band energies (16 atoms, 30 k-points, bands at 3 k-points): 43 s on 16 vCPUs (AMD EPYC).", "Our DFT code, r²SCAN single point with band energies (16 atoms, 108 k-points, bands at 4 k-points): 9 s on 4 vCPUs (AMD EPYC).", "Our DFT code, r²SCAN DFPT Γ-point phonons, permittivity and Born charges with their ground state (16 atoms, 81 k-points, further k-points of its own for the field's response): 37 s on 16 vCPUs (AMD EPYC).", "pydefect, finite-size charge corrections, 29 runs: 2 to 5 s each on 4 vCPUs, summing to 93 s.", "Our DFT code, r²SCAN single point, 8 runs (1 k-point): from 15 s (81 atoms, charged cell) to 47 s (81 atoms, spin-polarised, charged cell) on 4 vCPUs (Intel Xeon), summing to 3.7 min.", "Its runs, timed or not, include those on the perfect crystal, and any on an element, but not those behind its hull of competing phases."]}}